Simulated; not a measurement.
{"formula": "Nb5Sb", "space_group": "Cmmm", "property": "plasma frequency and Fermi velocity", "method": {"name": "r²SCAN", "program": "The DFT code and BoltzTraP2 26.3.1", "known_error": "In our tests on 28 metals, its plasma frequencies missed the measured ones by 13% in the median and were mostly too high, most of all in the magnets Fe and FeSn, at 1.7 and 2.6 times the measured."}, "notes": ["BoltzTraP2 interpolated the bands from 2032 irreducible k-points. The sums over the Fermi surface are at 300 K, without spin–orbit coupling. The plasma frequency is Drude's, unscreened. All electrons are taken to have one mean free path λ, which isn't calculated. Correlations that make electrons heavier are left out."], "values": {"plasma_frequency_eV": 3.59, "rms_fermi_velocity_1e5_m_per_s": 3.31, "resistivity_times_mean_free_path_1e-16_ohm_m2": 14.6, "lowest_plasma_frequency_eV": 3.21, "highest_plasma_frequency_eV": 4.25, "resistivity_times_mean_free_path_along_best_axis_1e-16_ohm_m2": 11.5, "resistivity_times_mean_free_path_along_worst_axis_1e-16_ohm_m2": 18.2}, "structure": {"cell": {"a": 4.584, "b": 13.74, "c": 3.522}, "sites": [["Nb", "2a", 0, 0, 0], ["Nb", "4i", 0, 0.3275, 0], ["Nb", "4j", 0, 0.162, 0.5], ["Sb", "2c", 0.5, 0, 0.5]], "relaxed_in": "r²SCAN", "starting_structure": "a calculated one from the Alexandria database"}, "ground_state": {"method": "r²SCAN", "program": "dft", "energy_above_hull_meV_per_atom": 80, "magnetic_order": "none"}, "notes_on_the_results": {"notes": ["The plasma frequency is 4.25 eV along c, 3.22 along a and 3.21 along b, with a root mean square of 3.59. On their own k-mesh, these sums have 0.83 states per eV and atom at the Fermi level.", "The resistivity times λ is 11.5 × 10⁻¹⁶ Ω m² along c, 15.6 along b and 18.2 along a, with a harmonic mean of 14.6."]}, "run_times": {"this_property": ["r²SCAN single point with band energies (6 atoms, 384 k-points, bands at 120 k-points): 11 s on 4 vCPUs (AMD EPYC).", "r²SCAN single point with band energies, 6 runs (6 atoms, 384 k-points): from 6 s (bands at 320 k-points) to 22 s (bands at 2,032 k-points) on 16 vCPUs (AMD EPYC), summing to 61 s.", "BoltzTraP2, band interpolation and Boltzmann transport, 4 runs (6 atoms, 6 bands): from 3 s (120 irreducible k-points) to 20 s (2,032 irreducible k-points) on 4 vCPUs, summing to 31 s.", "Together these used 19 vCPU-minutes."]}}